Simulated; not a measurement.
{"formula": "MnAmO3", "space_group": "Pnma", "property": "electric field gradients and quadrupole couplings", "method": {"name": "r²SCAN+U (U = 1.7 eV on Mn)", "program": "dft", "known_error": "In our tests on 74 crystals, none a known magnet or with a U, 83 quadrupole couplings lay typically 10% from the measured ones, but small ones can be far off, and in four salts with nearly degenerate d orbitals Fe's Mössbauer splittings were mostly 1.6 to 3 times too large."}, "notes": ["The gradients are for atoms at rest. Vzz is the tensor's principal value of largest size. A coupling is the size of eQVzz/h, for the isotope's tabulated quadrupole moment Q (Stone, IAEA, INDC(NDS)-0833, 2021). A site's number counts its element's sites in the structure's order.", "Spin–orbit coupling is left out, which can move the gradients at and beside Am. In our tests it moved some heavy elements' by next to nothing, and Bi's in Bi₂Se₃ by over half.", "The gradients are those of the magnetic state, whose order, uneven filling of the orbitals or slight distortion can give a site a gradient or an asymmetry that the structure's symmetry forbids. Where it makes a site's atoms differ, the largest is given. An NQR line leaves out the hyperfine field of that order, which would split it.", "The remaining notes are on the crystal's structure and ground state.", "Nearly all the compounds of Am from which the hull is built are copies of like elements' compounds, so a missing competing phase is likelier than usual.", "A partly filled 5f shell has several states in r²SCAN, and a calculation can end in one that is up to 0.1 eV per atom above the lowest, with another gap and another ranking of the magnetic orders. An order of the 5f electrons can distort a crystal far more here than it really does: in our tests it strained a cubic one by 3.5%. In our tests against measurement, r²SCAN bound trivalent americium too weakly, by about 0.8 eV for each Am atom, and tetravalent by 0.4. So it can make americium divalent where it really isn't.", "The ground state's moments on americium are the spins alone, without the orbital moments that spin–orbit coupling brings. In trivalent americium, the usual kind, the orbital moment cancels the spin, so americium may really have no moment.", "r²SCAN puts the filled 5f levels of americium too high and the empty ones too low, which can close a gap, and then makes its magnetic order unreliable.", "r²SCAN+U can choose the wrong magnetic order, or give one to a crystal that really has none."], "caution": "Some of these results are doubtful; see the notes after them.", "structure": {"cell": {"a": 5.845, "b": 7.555, "c": 5.413}, "sites": [["Mn", "4a", 0, 0, 0], ["Am", "4c", 0.0648, 0.25, 0.4924], ["O", "4c", 0.4742, 0.25, 0.5866], ["O", "8d", 0.1731, 0.5403, 0.704]], "relaxed_in": "r²SCAN+U (U = 1.7 eV on Mn)", "starting_structure": "a guess, made by putting other elements into another crystal's structure, with its cell estimated from like compounds, by learned potentials and a fit to DFT's volumes"}, "values": {"sites": {"Mn": {"Vzz_1e21_V_per_m2": -0.75, "asymmetry": 0.63, "Vzz_axis": "at 64° to its shortest bond (to O)", "isotope": "55Mn", "quadrupole_coupling_size_MHz": 5.95, "highest_NQR_line_MHz": 1.67}, "Am": {"Vzz_1e21_V_per_m2": null}, "O1": {"Vzz_1e21_V_per_m2": 5.43, "asymmetry": 0.22, "isotope": "17O", "quadrupole_coupling_size_MHz": 3.36, "highest_NQR_line_MHz": 0.998}, "O2": {"Vzz_1e21_V_per_m2": 4.75, "asymmetry": 0.54, "isotope": "17O", "quadrupole_coupling_size_MHz": 2.94, "highest_NQR_line_MHz": 0.84}}}, "ground_state": {"method": "r²SCAN+U", "program": "dft", "energy_above_hull_meV_per_atom": 14, "magnetic_order": "ferrimagnetic", "kind_of_order_is_decided_in_this_method": false}, "notes_on_the_results": {"notes": ["In 10²¹ V/m², Vzz comes out as −26.4 (asymmetry 0.86) at Am. That isn't given as a value, since the f shell may be partly filled, and this calculation can't be relied on for which of its orbitals are filled.", "By Löwdin's projections, Mn's d orbitals hold 5.07 electrons, and dxy + dx²−y² − (dxz + dyz)/2 − dz² is −0.11, with z along the axis of Vzz. These counts move charge from anions to cations, so they compare only between sites with like neighbours, and to about 0.03 electron. A positive imbalance makes Vzz more positive, but uneven p orbitals, which aren't counted, often outweigh it.", "At O1 and O2, a coarser mesh of k-points may change the gradient by up to a quarter, or by 0.04 × 10²¹ V/m² where it is small.", "Where the asymmetry is near 1, Vzz's sign and axis say little.", "The remaining notes are on the crystal's structure and ground state.", "The crystal's relaxation began in space group P2_1/c with 20 atoms in the primitive cell, and ended within 0.03 Å of the higher symmetry of space group Pnma.", "The electrons with a U may settle in several states, and this is the lowest that a search found in this cell.", "The crystal comes out as a metal with its U, which suits insulators: a U favours moments, and an order of charges or orbitals that would open a gap can be missed.", "Spin–orbit coupling takes the ground state's density of states at the Fermi level from 0.07 to 0.23 per eV per atom."]}, "run_times": {"this_property": ["r²SCAN+U single point with electric field gradients, 2 runs (20 atoms, spin-polarised): 2.8 min (392 k-points) and 4.7 min (768 k-points) on 16 vCPUs (Intel Xeon).", "r²SCAN+U single point (20 atoms, 392 k-points, spin-polarised): 3.1 min on 16 vCPUs (Intel Xeon).", "Together these used 2.8 vCPU-hours."]}}